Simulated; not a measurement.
{"pair": "Be–Ne", "atomic_numbers": [4, 10], "series": ["Short-range repulsion between Be and another atom", "Short-range repulsion between Ne and another atom"], "about": "The energy of two neutral atoms as they're pushed together, over that of the separate atoms in the same method. It sets how an ion scatters and slows in plasma etching, sputtering and implantation. Each value is that of the lowest electronic state found with the nuclei at rest. A real collision can be too fast to stay in that state, and can eject electrons, and in a solid the neighbours change the last few eV.", "method": "All-electron calculations in PySCF, spin-unrestricted, with scalar relativity (spin-free X2C), Gaussian nuclei, density fitting and no spin–orbit coupling. The basis is Dyall's uncontracted all-electron triple-zeta one, to which we added even-tempered diffuse functions, and d and f functions in its gaps. It has no counterpoise correction. Of the functionals, r²SCAN is the main one, and only ωB97M-V has a term for dispersion.", "search": "At each distance r²SCAN searched the spins and the numbers of filled σ, π, δ and φ orbitals, in the like double-zeta basis, with real orbitals and the symmetry C2v. It moved one electron at a time, tried the neighbouring distances' configurations and orbitals, and tried opposite spins on the two atoms. The other methods ranked up to twelve of its configurations within 2 eV of its lowest, in that basis. Its own lowest few and each of theirs were then run in the triple-zeta basis, where each method gives its lowest. They all start from r²SCAN's orbitals, so they can miss a state that it puts higher or lacks, as where Hartree–Fock would part the two spins further, or slide into another of the same symmetry. No solution's stability was tested, so one may be a saddle point, and too high. For each free atom, up to eight within 2 eV were run in every method. A d-block atom was also run from every high-spin filling of its s and d orbitals, and of their hybrids. Under about 100 eV, Hartree–Fock then made a like search of its own for the pair, and gives the lower of its two results. MP2 and CCSD(T) weren't run on that search's states.", "correlated_methods": "CCSD(T) is unrestricted MP2 in the triple-zeta basis, plus the difference between CCSD(T) and MP2 in the double-zeta one, without its highest empty orbitals. For the pair it's the lowest over the configurations that are lowest in r²SCAN, ωB97M-V or MP2. A run with an amplitude over 0.6 has broken down, and isn't counted, for the pair or for an atom. CCSD(T) also needs the same Hartree–Fock determinant in both bases. So under 100 eV it isn't given where a jump in the difference between their MP2 correlation energies suggests otherwise, as at about 0.2% of points. MP2 and CCSD(T) correlate all 14 electrons.", "formulas": "ZBL, Kr–C and Molière aren't calculations of this pair. They're the general screened Coulomb formulas that simulators of sputtering and implantation use, with the last two on Firsov's screening length, as in SDTrimSP's manual (Mutzke et al., report IPP 2019-02).", "numerical_checks": "A sample of 89 pairs was searched again, about twice as widely. Atoms with open d shells are the hardest to search, and there is one such atom in 39 of those pairs, and two in 14. Of the sample's 1845 distances, the second search was over 0.05 eV lower at 5 (at worst by 0.08 eV, for Mg–La at 2.2 Å, or 4% of its energy of 2.11 eV), and the first at 4 (at worst by 0.12 eV, for Br–Zr at 2 Å, or 7.1% of its energy of -1.67 eV). At 24 test geometries of 12 pairs, a much finer grid, exact integrals on the same density, and dropping fewer nearly dependent functions each moved r²SCAN's repulsion by at most 0.004 eV, and at most 0.7%.", "lab_check": "This sort of pair hasn't been checked against measurements, which we have only for pairs of noble gases. Pairs of noble gases missed our check against 26 curves of 14 pairs, which were fitted to the scattering of fast beams between 1954 and 1974, and mostly come from one review (Leonas, Sov. Phys. Usp. 15, 266 (1973)). At the middles of those curves, from 0.4 to 78 eV, r²SCAN's closest approach is off by a mean 5.4% (the mark was 5%, the signed mean is +3.7% and the worst 13%), CCSD(T)'s by 5.4% and the ZBL formula's by 9.7%. In its changes between pairs, of a mean 0.61 Å, r²SCAN is off by 21% (the mark was a third), with the right sign in 219 of the 222 over 0.1 Å.", "free_atoms_in_r²SCAN": {"Be": {"spin": 0, "highest_filled_level_eV": -5.75}, "Ne": {"spin": 0, "highest_filled_level_eV": -13.97}}, "energies_eV": [{"distance_Å": 0.05, "r²SCAN": 8351.6, "LDA": 8352.5, "PBE0": 8352.3, "ωB97M-V": 8352.8, "Hartree–Fock": 8353.0, "MP2": 8352.6, "CCSD(T)": 8352.6, "ZBL": 8176.7, "Kr–C": 8563.8, "Molière": 8156.2}, {"distance_Å": 0.07, "r²SCAN": 5364.9, "LDA": 5363.9, "PBE0": 5365.5, "ωB97M-V": 5366.2, "Hartree–Fock": 5367.0, "MP2": 5366.2, "CCSD(T)": 5366.1, "ZBL": 5193.1, "Kr–C": 5494.0, "Molière": 5224.7}, {"distance_Å": 0.1, "r²SCAN": 3234.6, "LDA": 3232.5, "PBE0": 3235.2, "ωB97M-V": 3236.2, "Hartree–Fock": 3237.3, "MP2": 3236.2, "CCSD(T)": 3236.1, "ZBL": 3092.1, "Kr–C": 3308.1, "Molière": 3151.6}, {"distance_Å": 0.125, "r²SCAN": 2289.0, "LDA": 2286.6, "PBE0": 2289.4, "ωB97M-V": 2290.3, "Hartree–Fock": 2291.2, "MP2": 2290.2, "CCSD(T)": 2290.1, "ZBL": 2183.4, "Kr–C": 2354.3, "Molière": 2247.6}, {"distance_Å": 0.15, "r²SCAN": 1687.0, "LDA": 1684.7, "PBE0": 1687.2, "ωB97M-V": 1688.0, "Hartree–Fock": 1688.4, "MP2": 1687.8, "CCSD(T)": 1687.7, "ZBL": 1617.0, "Kr–C": 1757.3, "Molière": 1680.3}, {"distance_Å": 0.2, "r²SCAN": 995.3, "LDA": 993.0, "PBE0": 995.2, "ωB97M-V": 995.8, "Hartree–Fock": 995.5, "MP2": 995.5, "CCSD(T)": 995.4, "ZBL": 972.2, "Kr–C": 1075.3, "Molière": 1030.7}, {"distance_Å": 0.25, "r²SCAN": 638.9, "LDA": 636.6, "PBE0": 638.7, "ωB97M-V": 639.3, "Hartree–Fock": 638.6, "MP2": 639.0, "CCSD(T)": 638.8, "ZBL": 632.7, "Kr–C": 714.4, "Molière": 687.1}, {"distance_Å": 0.3, "r²SCAN": 440.2, "LDA": 437.8, "PBE0": 439.9, "ωB97M-V": 440.6, "Hartree–Fock": 439.8, "MP2": 440.3, "CCSD(T)": 440.2, "ZBL": 433.7, "Kr–C": 501.0, "Molière": 485.0}, {"distance_Å": 0.35, "r²SCAN": 322.8, "LDA": 320.2, "PBE0": 322.4, "ωB97M-V": 323.2, "Hartree–Fock": 322.5, "MP2": 323.0, "CCSD(T)": 323.0, "ZBL": 308.6, "Kr–C": 364.9, "Molière": 357.1}, {"distance_Å": 0.4, "r²SCAN": 247.7, "LDA": 244.9, "PBE0": 247.5, "ωB97M-V": 248.1, "Hartree–Fock": 249.1, "MP2": 248.8, "CCSD(T)": 248.9, "ZBL": 226.0, "Kr–C": 273.4, "Molière": 271.6}, {"distance_Å": 0.45, "r²SCAN": 190.9, "LDA": 188.1, "PBE0": 190.9, "ωB97M-V": 191.2, "Hartree–Fock": 193.3, "MP2": 192.3, "CCSD(T)": 192.6, "ZBL": 169.5, "Kr–C": 209.4, "Molière": 212.0}, {"distance_Å": 0.5, "r²SCAN": 144.7, "LDA": 142.3, "PBE0": 144.6, "ωB97M-V": 144.9, "Hartree–Fock": 147.0, "MP2": 145.7, "CCSD(T)": 145.9, "ZBL": 129.5, "Kr–C": 163.2, "Molière": 168.8}, {"distance_Å": 0.6, "r²SCAN": 81.88, "LDA": 80.16, "PBE0": 81.69, "ωB97M-V": 81.87, "Hartree–Fock": 82.94, "MP2": 82.26, "CCSD(T)": 82.47, "ZBL": 79.29, "Kr–C": 103.3, "Molière": 112.0}, {"distance_Å": 0.7, "r²SCAN": 46.21, "LDA": 44.93, "PBE0": 46.07, "ωB97M-V": 46.21, "Hartree–Fock": 46.81, "MP2": 46.4, "CCSD(T)": 46.58, "ZBL": 50.96, "Kr–C": 68.22, "Molière": 77.63}, {"distance_Å": 0.8, "r²SCAN": 26.35, "LDA": 25.35, "PBE0": 26.26, "ωB97M-V": 26.37, "Hartree–Fock": 26.76, "MP2": 26.48, "CCSD(T)": 26.63, "ZBL": 34.0, "Kr–C": 46.57, "Molière": 55.43}, {"distance_Å": 0.9, "r²SCAN": 15.31, "LDA": 14.5, "PBE0": 15.26, "ωB97M-V": 15.36, "Hartree–Fock": 15.64, "MP2": 15.44, "CCSD(T)": 15.55, "ZBL": 23.35, "Kr–C": 32.65, "Molière": 40.41}, {"distance_Å": 1.0, "r²SCAN": 9.161, "LDA": 8.494, "PBE0": 9.141, "ωB97M-V": 9.224, "Hartree–Fock": 9.454, "MP2": 9.29, "CCSD(T)": 9.372, "ZBL": 16.41, "Kr–C": 23.4, "Molière": 29.92}, {"distance_Å": 1.1, "r²SCAN": 5.716, "LDA": 5.16, "PBE0": 5.718, "ωB97M-V": 5.79, "Hartree–Fock": 6.005, "MP2": 5.851, "CCSD(T)": 5.907, "ZBL": 11.75, "Kr–C": 17.08, "Molière": 22.42}, {"distance_Å": 1.2, "r²SCAN": 3.771, "LDA": 3.299, "PBE0": 3.788, "ωB97M-V": 3.848, "Hartree–Fock": 4.069, "MP2": 3.912, "CCSD(T)": 3.945, "ZBL": 8.549, "Kr–C": 12.67, "Molière": 16.95}, {"distance_Å": 1.3, "r²SCAN": 2.654, "LDA": 2.246, "PBE0": 2.68, "ωB97M-V": 2.728, "Hartree–Fock": 2.966, "MP2": 2.8, "CCSD(T)": 2.817, "ZBL": 6.304, "Kr–C": 9.52, "Molière": 12.91}, {"distance_Å": 1.4, "r²SCAN": 1.99, "LDA": 1.628, "PBE0": 2.02, "ωB97M-V": 2.055, "Hartree–Fock": 2.314, "MP2": 2.138, "CCSD(T)": 2.143, "ZBL": 4.704, "Kr–C": 7.234, "Molière": 9.9}, {"distance_Å": 1.5, "r²SCAN": 1.571, "LDA": 1.24, "PBE0": 1.597, "ωB97M-V": 1.621, "Hartree–Fock": 1.9, "MP2": 1.716, "CCSD(T)": 1.713, "ZBL": 3.546, "Kr–C": 5.549, "Molière": 7.63}, {"distance_Å": 1.6, "r²SCAN": 1.282, "LDA": 0.972, "PBE0": 1.3, "ωB97M-V": 1.312, "Hartree–Fock": 1.605, "MP2": 1.419, "CCSD(T)": 1.411, "ZBL": 2.7, "Kr–C": 4.291, "Molière": 5.907}, {"distance_Å": 1.8, "r²SCAN": 0.884, "LDA": 0.606, "PBE0": 0.88, "ωB97M-V": 0.875, "Hartree–Fock": 1.166, "MP2": 0.991, "CCSD(T)": 0.981, "ZBL": 1.605, "Kr–C": 2.617, "Molière": 3.581}, {"distance_Å": 2.0, "r²SCAN": 0.597, "LDA": 0.359, "PBE0": 0.58, "ωB97M-V": 0.566, "Hartree–Fock": 0.822, "MP2": 0.672, "CCSD(T)": 0.662, "ZBL": 0.985, "Kr–C": 1.629, "Molière": 2.199}, {"distance_Å": 2.2, "r²SCAN": 0.383, "LDA": 0.191, "PBE0": 0.364, "ωB97M-V": 0.35, "Hartree–Fock": 0.554, "MP2": 0.434, "CCSD(T)": 0.425, "ZBL": 0.621, "Kr–C": 1.029, "Molière": 1.363}, {"distance_Å": 2.4, "r²SCAN": 0.233, "LDA": 0.086, "PBE0": 0.218, "ωB97M-V": 0.207, "Hartree–Fock": 0.36, "MP2": 0.268, "CCSD(T)": 0.26, "ZBL": 0.401, "Kr–C": 0.658, "Molière": 0.853}, {"distance_Å": 2.6, "r²SCAN": 0.135, "LDA": 0.024, "PBE0": 0.123, "ωB97M-V": 0.117, "Hartree–Fock": 0.227, "MP2": 0.158, "CCSD(T)": 0.151, "ZBL": 0.265, "Kr–C": 0.425, "Molière": 0.537}, {"distance_Å": 2.8, "r²SCAN": 0.074, "LDA": -0.008, "PBE0": 0.065, "ωB97M-V": 0.062, "Hartree–Fock": 0.14, "MP2": 0.09, "CCSD(T)": 0.083, "ZBL": 0.178, "Kr–C": 0.276, "Molière": 0.34}, {"distance_Å": 3.0, "r²SCAN": 0.038, "LDA": -0.021, "PBE0": 0.032, "ωB97M-V": 0.029, "Hartree–Fock": 0.086, "MP2": 0.048, "CCSD(T)": 0.042, "ZBL": 0.122, "Kr–C": 0.18, "Molière": 0.216}], "closest_approach": {"about": "The turning point of a head-on collision with that energy in the centre-of-mass frame, by interpolating each method's energies.", "values": [{"energy_eV": 1, "distance_Å": {"r²SCAN": 1.734, "LDA": 1.588, "PBE0": 1.735, "ωB97M-V": 1.735, "Hartree–Fock": 1.891, "MP2": 1.795, "CCSD(T)": 1.79, "ZBL": 1.993, "Kr–C": 2.213, "Molière": 2.332}, "formulas'_errors_in_%_of_r²SCAN's_distance": {"ZBL": 15.0, "Kr–C": 27.6, "Molière": 34.5}, "of_the_methods_but_Hartree–Fock": {"spread_in_%_of_r²SCAN's_distance": 11.9, "against_ZBL": "all stop the atoms closer together"}}, {"energy_eV": 3, "distance_Å": {"r²SCAN": 1.263, "LDA": 1.223, "PBE0": 1.265, "ωB97M-V": 1.27, "Hartree–Fock": 1.296, "MP2": 1.278, "CCSD(T)": 1.28, "ZBL": 1.561, "Kr–C": 1.744, "Molière": 1.872}, "formulas'_errors_in_%_of_r²SCAN's_distance": {"ZBL": 23.6, "Kr–C": 38.1, "Molière": 48.2}, "of_the_methods_but_Hartree–Fock": {"spread_in_%_of_r²SCAN's_distance": 4.5, "against_ZBL": "all stop the atoms closer together"}}, {"energy_eV": 10, "distance_Å": {"r²SCAN": 0.982, "LDA": 0.969, "PBE0": 0.982, "ωB97M-V": 0.984, "Hartree–Fock": 0.988, "MP2": 0.985, "CCSD(T)": 0.987, "ZBL": 1.15, "Kr–C": 1.282, "Molière": 1.396}, "formulas'_errors_in_%_of_r²SCAN's_distance": {"ZBL": 17.1, "Kr–C": 30.6, "Molière": 42.1}, "of_the_methods_but_Hartree–Fock": {"spread_in_%_of_r²SCAN's_distance": 1.8, "against_ZBL": "all stop the atoms closer together"}}, {"energy_eV": 30, "distance_Å": {"r²SCAN": 0.777, "LDA": 0.77, "PBE0": 0.776, "ωB97M-V": 0.777, "Hartree–Fock": 0.779, "MP2": 0.777, "CCSD(T)": 0.778, "ZBL": 0.833, "Kr–C": 0.925, "Molière": 0.999}, "formulas'_errors_in_%_of_r²SCAN's_distance": {"ZBL": 7.2, "Kr–C": 19.1, "Molière": 28.7}, "of_the_methods_but_Hartree–Fock": {"spread_in_%_of_r²SCAN's_distance": 1.0, "against_ZBL": "all stop the atoms closer together"}}, {"energy_eV": 100, "distance_Å": {"r²SCAN": 0.565, "LDA": 0.561, "PBE0": 0.565, "ωB97M-V": 0.565, "Hartree–Fock": 0.567, "MP2": 0.566, "CCSD(T)": 0.566, "ZBL": 0.551, "Kr–C": 0.608, "Molière": 0.63}, "formulas'_errors_in_%_of_r²SCAN's_distance": {"ZBL": -2.4, "Kr–C": 7.6, "Molière": 11.5}, "of_the_methods_but_Hartree–Fock": {"spread_in_%_of_r²SCAN's_distance": 0.8, "against_ZBL": "all stop the atoms farther apart"}}, {"energy_eV": 300, "distance_Å": {"r²SCAN": 0.3633, "LDA": 0.3617, "PBE0": 0.363, "ωB97M-V": 0.3635, "Hartree–Fock": 0.3634, "MP2": 0.3635, "CCSD(T)": 0.3635, "ZBL": 0.3544, "Kr–C": 0.3835, "Molière": 0.3812}, "formulas'_errors_in_%_of_r²SCAN's_distance": {"ZBL": -2.4, "Kr–C": 5.6, "Molière": 4.9}, "of_the_methods_but_Hartree–Fock": {"spread_in_%_of_r²SCAN's_distance": 0.5, "against_ZBL": "all stop the atoms farther apart"}}, {"energy_eV": 1000, "distance_Å": {"r²SCAN": 0.1995, "LDA": 0.1993, "PBE0": 0.1995, "ωB97M-V": 0.1996, "Hartree–Fock": 0.1995, "MP2": 0.1995, "CCSD(T)": 0.1995, "ZBL": 0.197, "Kr–C": 0.2083, "Molière": 0.2034}, "formulas'_errors_in_%_of_r²SCAN's_distance": {"ZBL": -1.3, "Kr–C": 4.4, "Molière": 2.0}, "of_the_methods_but_Hartree–Fock": {"spread_in_%_of_r²SCAN's_distance": 0.1, "against_ZBL": "all stop the atoms farther apart"}}, {"energy_eV": 3000, "distance_Å": {"r²SCAN": 0.1051, "LDA": 0.1051, "PBE0": 0.1052, "ωB97M-V": 0.1052, "Hartree–Fock": 0.1052, "MP2": 0.1052, "CCSD(T)": 0.1052, "ZBL": 0.102, "Kr–C": 0.1068, "Molière": 0.1034}, "formulas'_errors_in_%_of_r²SCAN's_distance": {"ZBL": -3.0, "Kr–C": 1.5, "Molière": -1.7}, "of_the_methods_but_Hartree–Fock": {"spread_in_%_of_r²SCAN's_distance": 0.1, "against_ZBL": "all stop the atoms farther apart"}}]}, "momentum_transfer_cross_section": {"about": "The classical scattering integral of 1 − cos θ over the impact area, at that energy in the centre-of-mass frame, by our own quadrature. A calculated curve counts only where it's positive, so the pair's attraction is left out. The nuclear stopping is the energy that the moving atom loses to one at rest, integrated over the impact area, and so is that area times half its loss in a head-on collision. It's for the elements' mean masses, and leaves out electronic stopping.", "values": [{"energy_eV": 100, "area_Å²": {"r²SCAN": 1.24, "LDA": 1.23, "PBE0": 1.24, "ωB97M-V": 1.24, "Hartree–Fock": 1.25, "MP2": 1.24, "CCSD(T)": 1.24, "ZBL": 1.27, "Kr–C": 1.56, "Molière": 1.75}, "formulas'_errors_in_%_of_r²SCAN's_area": {"ZBL": 2.4, "Kr–C": 25.5, "Molière": 40.9}, "nuclear_stopping": {"Be on Ne": {"energy_in_the_laboratory_eV": 145, "eV_Å²": {"r²SCAN": 76.5, "ZBL": 78.4}}, "Ne on Be": {"energy_in_the_laboratory_eV": 324, "eV_Å²": {"r²SCAN": 171.0, "ZBL": 176.0}}}}, {"energy_eV": 300, "area_Å²": {"r²SCAN": 0.607, "LDA": 0.601, "PBE0": 0.606, "ωB97M-V": 0.607, "Hartree–Fock": 0.611, "MP2": 0.609, "CCSD(T)": 0.61, "ZBL": 0.56, "Kr–C": 0.669, "Molière": 0.691}, "formulas'_errors_in_%_of_r²SCAN's_area": {"ZBL": -7.8, "Kr–C": 10.2, "Molière": 13.8}, "nuclear_stopping": {"Be on Ne": {"energy_in_the_laboratory_eV": 434, "eV_Å²": {"r²SCAN": 112.0, "ZBL": 104.0}}, "Ne on Be": {"energy_in_the_laboratory_eV": 972, "eV_Å²": {"r²SCAN": 252.0, "ZBL": 232.0}}}}, {"energy_eV": 1000, "area_Å²": {"r²SCAN": 0.199, "LDA": 0.198, "PBE0": 0.199, "ωB97M-V": 0.199, "Hartree–Fock": 0.199, "MP2": 0.199, "CCSD(T)": 0.199, "ZBL": 0.193, "Kr–C": 0.221, "Molière": 0.215}, "formulas'_errors_in_%_of_r²SCAN's_area": {"ZBL": -3.1, "Kr–C": 10.9, "Molière": 7.7}, "nuclear_stopping": {"Be on Ne": {"energy_in_the_laboratory_eV": 1447, "eV_Å²": {"r²SCAN": 123.0, "ZBL": 119.0}}, "Ne on Be": {"energy_in_the_laboratory_eV": 3239, "eV_Å²": {"r²SCAN": 275.0, "ZBL": 267.0}}}}, {"energy_eV": 3000, "area_Å²": {"r²SCAN": 0.0627, "LDA": 0.0626, "PBE0": 0.0627, "ωB97M-V": 0.0628, "Hartree–Fock": 0.0628, "MP2": 0.0628, "CCSD(T)": 0.0628, "ZBL": 0.0598, "Kr–C": 0.0665, "Molière": 0.0632}, "formulas'_errors_in_%_of_r²SCAN's_area": {"ZBL": -4.7, "Kr–C": 6.0, "Molière": 0.7}, "nuclear_stopping": {"Be on Ne": {"energy_in_the_laboratory_eV": 4340, "eV_Å²": {"r²SCAN": 116.0, "ZBL": 111.0}}, "Ne on Be": {"energy_in_the_laboratory_eV": 9717, "eV_Å²": {"r²SCAN": 260.0, "ZBL": 248.0}}}}]}, "electronic_states": {"about": "In r²SCAN. The screening is the energy as a share of the bare nuclei's repulsion. The spin is the excess of electrons with one spin over those with the other, or 2S. Where S² is well over S(S + 1), the determinant mixes several spin states, and its spin needn't be the true ground state's. Other methods' spins are given where their lowest configuration's differs. A dipole is positive if the second atom's end is. The next configuration's energy is over the lowest's, and is given only where one that was run lies within 1 eV. It has to differ in its numbers of σ, π, δ or φ electrons, or of doubly filled orbitals.", "values": [{"distance_Å": 0.05, "screening": 0.725, "electrons": "9 σ, 5 π", "spin": 2, "S²": 2.01, "highest_filled_level_eV": -5.0, "dipole_D": 0.12, "next_configuration_eV": 0.62, "starts_tried": 11}, {"distance_Å": 0.07, "screening": 0.652, "electrons": "10 σ, 4 π", "spin": 0, "S²": 0.0, "highest_filled_level_eV": -5.03, "dipole_D": -0.93, "spin_in_other_methods": {"Hartree–Fock": 2}, "next_configuration_eV": 0.06, "starts_tried": 10}, {"distance_Å": 0.1, "screening": 0.562, "electrons": "10 σ, 4 π", "spin": 0, "S²": 0.0, "highest_filled_level_eV": -5.24, "dipole_D": -1.72, "next_configuration_eV": 0.56, "starts_tried": 7}, {"distance_Å": 0.125, "screening": 0.497, "electrons": "10 σ, 4 π", "spin": 0, "S²": 0.0, "highest_filled_level_eV": -4.96, "dipole_D": -2.35, "next_configuration_eV": 0.48, "starts_tried": 7}, {"distance_Å": 0.15, "screening": 0.439, "electrons": "10 σ, 4 π", "spin": 0, "S²": 0.0, "highest_filled_level_eV": -4.65, "dipole_D": -2.88, "spin_in_other_methods": {"Hartree–Fock": 2}, "next_configuration_eV": 0.29, "starts_tried": 8}, {"distance_Å": 0.2, "screening": 0.346, "electrons": "9 σ, 5 π", "spin": 2, "S²": 2.0, "highest_filled_level_eV": -3.85, "dipole_D": -0.78, "spin_in_other_methods": {"LDA": 0, "PBE0": 0, "ωB97M-V": 0, "MP2": 0, "CCSD(T)": 0}, "next_configuration_eV": 0.05, "starts_tried": 9}, {"distance_Å": 0.25, "screening": 0.277, "electrons": "9 σ, 5 π", "spin": 2, "S²": 2.0, "highest_filled_level_eV": -3.76, "dipole_D": -1.13, "spin_in_other_methods": {"LDA": 0, "ωB97M-V": 0, "CCSD(T)": 0}, "next_configuration_eV": 0.29, "starts_tried": 11}, {"distance_Å": 0.3, "screening": 0.229, "electrons": "9 σ, 5 π", "spin": 2, "S²": 2.0, "highest_filled_level_eV": -3.73, "dipole_D": -1.3, "spin_in_other_methods": {"ωB97M-V": 0, "CCSD(T)": 0}, "next_configuration_eV": 0.44, "starts_tried": 11}, {"distance_Å": 0.35, "screening": 0.196, "electrons": "9 σ, 5 π", "spin": 2, "S²": 2.0, "highest_filled_level_eV": -3.72, "dipole_D": -1.3, "spin_in_other_methods": {"ωB97M-V": 0, "CCSD(T)": 0}, "next_configuration_eV": 0.5, "starts_tried": 12}, {"distance_Å": 0.4, "screening": 0.172, "electrons": "10 σ, 4 π", "spin": 2, "S²": 2.0, "highest_filled_level_eV": -3.19, "dipole_D": -2.12, "next_configuration_eV": 0.81, "starts_tried": 9}, {"distance_Å": 0.45, "screening": 0.149, "electrons": "10 σ, 4 π", "spin": 0, "S²": 0.0, "highest_filled_level_eV": -2.33, "dipole_D": 3.56, "spin_in_other_methods": {"Hartree–Fock": 2}, "next_configuration_eV": 0.68, "starts_tried": 8}, {"distance_Å": 0.5, "screening": 0.126, "electrons": "10 σ, 4 π", "spin": 0, "S²": 0.0, "highest_filled_level_eV": -3.93, "dipole_D": 3.82, "starts_tried": 8}, {"distance_Å": 0.6, "screening": 0.0853, "electrons": "10 σ, 4 π", "spin": 0, "S²": 0.0, "highest_filled_level_eV": -4.43, "dipole_D": 3.94, "starts_tried": 5}, {"distance_Å": 0.7, "screening": 0.0562, "electrons": "10 σ, 4 π", "spin": 0, "S²": 0.0, "highest_filled_level_eV": -4.47, "dipole_D": 3.95, "starts_tried": 6}, {"distance_Å": 0.8, "screening": 0.0366, "electrons": "10 σ, 4 π", "spin": 0, "S²": 0.0, "highest_filled_level_eV": -4.46, "dipole_D": 3.97, "starts_tried": 7}, {"distance_Å": 0.9, "screening": 0.0239, "electrons": "10 σ, 4 π", "spin": 0, "S²": 0.0, "highest_filled_level_eV": -4.45, "dipole_D": 3.99, "starts_tried": 7}, {"distance_Å": 1.0, "screening": 0.0159, "electrons": "10 σ, 4 π", "spin": 0, "S²": 0.0, "highest_filled_level_eV": -4.43, "dipole_D": 4.01, "starts_tried": 7}, {"distance_Å": 1.1, "screening": 0.0109, "electrons": "10 σ, 4 π", "spin": 0, "S²": 0.0, "highest_filled_level_eV": -4.43, "dipole_D": 4.0, "starts_tried": 7}, {"distance_Å": 1.2, "screening": 0.00786, "electrons": "10 σ, 4 π", "spin": 0, "S²": 0.0, "highest_filled_level_eV": -4.45, "dipole_D": 3.95, "starts_tried": 7}, {"distance_Å": 1.3, "screening": 0.00599, "electrons": "10 σ, 4 π", "spin": 0, "S²": 0.0, "highest_filled_level_eV": -4.48, "dipole_D": 3.84, "starts_tried": 7}, {"distance_Å": 1.4, "screening": 0.00484, "electrons": "10 σ, 4 π", "spin": 0, "S²": 0.0, "highest_filled_level_eV": -4.54, "dipole_D": 3.67, "starts_tried": 7}, {"distance_Å": 1.5, "screening": 0.00409, "electrons": "10 σ, 4 π", "spin": 0, "S²": 0.0, "highest_filled_level_eV": -4.62, "dipole_D": 3.44, "starts_tried": 7}, {"distance_Å": 1.6, "screening": 0.00356, "electrons": "10 σ, 4 π", "spin": 0, "S²": 0.0, "highest_filled_level_eV": -4.72, "dipole_D": 3.16, "starts_tried": 7}, {"distance_Å": 1.8, "screening": 0.00276, "electrons": "10 σ, 4 π", "spin": 0, "S²": 0.0, "highest_filled_level_eV": -4.93, "dipole_D": 2.51, "starts_tried": 7}, {"distance_Å": 2.0, "screening": 0.00207, "electrons": "10 σ, 4 π", "spin": 0, "S²": 0.0, "highest_filled_level_eV": -5.15, "dipole_D": 1.85, "starts_tried": 7}, {"distance_Å": 2.2, "screening": 0.00146, "electrons": "10 σ, 4 π", "spin": 0, "S²": 0.0, "highest_filled_level_eV": -5.33, "dipole_D": 1.3, "starts_tried": 7}, {"distance_Å": 2.4, "screening": 0.00097, "electrons": "10 σ, 4 π", "spin": 0, "S²": 0.0, "highest_filled_level_eV": -5.46, "dipole_D": 0.88, "starts_tried": 7}, {"distance_Å": 2.6, "screening": 0.000608, "electrons": "10 σ, 4 π", "spin": 0, "S²": 0.0, "highest_filled_level_eV": -5.56, "dipole_D": 0.58, "starts_tried": 7}, {"distance_Å": 2.8, "screening": 0.000361, "electrons": "10 σ, 4 π", "spin": 0, "S²": 0.0, "highest_filled_level_eV": -5.63, "dipole_D": 0.38, "starts_tried": 7}, {"distance_Å": 3.0, "screening": 0.0002, "electrons": "10 σ, 4 π", "spin": 0, "S²": 0.0, "highest_filled_level_eV": -5.67, "dipole_D": 0.24, "starts_tried": 7}]}, "convergence_with_the_basis": [{"distance_Å": 0.1, "r²SCAN_eV": {"double_zeta": 3238.2, "triple_zeta": 3234.6, "quadruple_zeta": 3234.3}, "triple_over_quadruple_in_%": 0.0}, {"distance_Å": 0.35, "r²SCAN_eV": {"double_zeta": 325.4, "triple_zeta": 322.8, "quadruple_zeta": 322.7}, "triple_over_quadruple_in_%": 0.0}, {"distance_Å": 0.8, "r²SCAN_eV": {"double_zeta": 26.66, "triple_zeta": 26.35, "quadruple_zeta": 26.33}, "triple_over_quadruple_in_%": 0.1}, {"distance_Å": 1.3, "r²SCAN_eV": {"double_zeta": 2.752, "triple_zeta": 2.654, "quadruple_zeta": 2.645}, "triple_over_quadruple_in_%": 0.3}], "against_VASP": {"about": "How close VASP's PAW files can come. These are other runs than those above: r²SCAN without spin and with Fermi smearing of 0.3 eV, for the pair and its atoms, so that both codes treat spin and occupations alike. The values are free energies. VASP had its PBE-made files, a cubic box of 11 Å and the stated cutoff. Its error is against PySCF with all electrons, and includes those of its frozen cores, its overlapping spheres, its cutoff and its box, and that of PySCF's basis. The box's reached 3.5% in tests with Cs, at 3 eV. VASP's error is given as a percentage only where the all-electron repulsion is over 3 eV. A null is a run that didn't converge or finish, as VASP's may not where its spheres overlap far.", "values": [{"distance_Å": 0.4, "all_electrons_eV": 248.0, "VASP_eV": {"Be and Ne at 400 eV": 224.0, "Be_sv and Ne at 400 eV": 357.6, "Be_sv_GW and Ne_GW at 900 eV": 363.4}, "error_in_%": {"Be and Ne at 400 eV": -9.7, "Be_sv and Ne at 400 eV": 44.2, "Be_sv_GW and Ne_GW at 900 eV": 46.5}}, {"distance_Å": 0.45, "all_electrons_eV": 190.7, "VASP_eV": {"Be and Ne at 400 eV": 168.6, "Be_sv and Ne at 400 eV": 264.2, "Be_sv_GW and Ne_GW at 900 eV": 264.9}, "error_in_%": {"Be and Ne at 400 eV": -11.6, "Be_sv and Ne at 400 eV": 38.5, "Be_sv_GW and Ne_GW at 900 eV": 38.9}}, {"distance_Å": 0.5, "all_electrons_eV": 144.7, "VASP_eV": {"Be and Ne at 400 eV": 127.1, "Be_sv and Ne at 400 eV": 195.6, "Be_sv_GW and Ne_GW at 900 eV": 193.2}, "error_in_%": {"Be and Ne at 400 eV": -12.1, "Be_sv and Ne at 400 eV": 35.2, "Be_sv_GW and Ne_GW at 900 eV": 33.5}}, {"distance_Å": 0.6, "all_electrons_eV": 81.88, "VASP_eV": {"Be and Ne at 400 eV": 71.68, "Be_sv and Ne at 400 eV": 104.9, "Be_sv_GW and Ne_GW at 900 eV": 102.4}, "error_in_%": {"Be and Ne at 400 eV": -12.5, "Be_sv and Ne at 400 eV": 28.2, "Be_sv_GW and Ne_GW at 900 eV": 25.0}}, {"distance_Å": 0.7, "all_electrons_eV": 46.21, "VASP_eV": {"Be and Ne at 400 eV": 40.41, "Be_sv and Ne at 400 eV": 54.54, "Be_sv_GW and Ne_GW at 900 eV": 54.28}, "error_in_%": {"Be and Ne at 400 eV": -12.6, "Be_sv and Ne at 400 eV": 18.0, "Be_sv_GW and Ne_GW at 900 eV": 17.4}}, {"distance_Å": 0.8, "all_electrons_eV": 26.35, "VASP_eV": {"Be and Ne at 400 eV": 23.32, "Be_sv and Ne at 400 eV": 28.57, "Be_sv_GW and Ne_GW at 900 eV": 29.3}, "error_in_%": {"Be and Ne at 400 eV": -11.5, "Be_sv and Ne at 400 eV": 8.4, "Be_sv_GW and Ne_GW at 900 eV": 11.2}}, {"distance_Å": 0.9, "all_electrons_eV": 15.31, "VASP_eV": {"Be and Ne at 400 eV": 13.91, "Be_sv and Ne at 400 eV": 15.71, "Be_sv_GW and Ne_GW at 900 eV": 16.44}, "error_in_%": {"Be and Ne at 400 eV": -9.1, "Be_sv and Ne at 400 eV": 2.6, "Be_sv_GW and Ne_GW at 900 eV": 7.4}}, {"distance_Å": 1.0, "all_electrons_eV": 9.159, "VASP_eV": {"Be and Ne at 400 eV": 8.62, "Be_sv and Ne at 400 eV": 9.288, "Be_sv_GW and Ne_GW at 900 eV": 9.682}, "error_in_%": {"Be and Ne at 400 eV": -5.9, "Be_sv and Ne at 400 eV": 1.4, "Be_sv_GW and Ne_GW at 900 eV": 5.7}}, {"distance_Å": 1.1, "all_electrons_eV": 5.712, "VASP_eV": {"Be and Ne at 400 eV": 5.575, "Be_sv and Ne at 400 eV": 5.922, "Be_sv_GW and Ne_GW at 900 eV": 5.974}, "error_in_%": {"Be and Ne at 400 eV": -2.4, "Be_sv and Ne at 400 eV": 3.7, "Be_sv_GW and Ne_GW at 900 eV": 4.6}}, {"distance_Å": 1.2, "all_electrons_eV": 3.764, "VASP_eV": {"Be and Ne at 400 eV": 3.769, "Be_sv and Ne at 400 eV": 3.985, "Be_sv_GW and Ne_GW at 900 eV": 3.884}, "error_in_%": {"Be and Ne at 400 eV": 0.1, "Be_sv and Ne at 400 eV": 5.9, "Be_sv_GW and Ne_GW at 900 eV": 3.2}}, {"distance_Å": 1.3, "all_electrons_eV": 2.646, "VASP_eV": {"Be and Ne at 400 eV": 2.695, "Be_sv and Ne at 400 eV": 2.786, "Be_sv_GW and Ne_GW at 900 eV": 2.697}}, {"distance_Å": 1.4, "all_electrons_eV": 1.982, "VASP_eV": {"Be and Ne at 400 eV": 2.034, "Be_sv and Ne at 400 eV": 2.057, "Be_sv_GW and Ne_GW at 900 eV": 2.005}}, {"distance_Å": 1.5, "all_electrons_eV": 1.563, "VASP_eV": {"Be and Ne at 400 eV": 1.607, "Be_sv and Ne at 400 eV": 1.605, "Be_sv_GW and Ne_GW at 900 eV": 1.573}}, {"distance_Å": 1.6, "all_electrons_eV": 1.275, "VASP_eV": {"Be and Ne at 400 eV": 1.304, "Be_sv and Ne at 400 eV": 1.298, "Be_sv_GW and Ne_GW at 900 eV": 1.281}}]}, "run_times": ["a free atom's levels in PySCF, in r²SCAN and then Hartree–Fock, to choose its frozen core, 2 runs (1 atoms): 2 s each on 16 vCPUs (AMD EPYC).", "all-electron runs of a free atom in PySCF: a search of its configurations in r²SCAN, and then LDA, PBE0, ωB97M-V, Hartree–Fock, MP2 and CCSD(T), 2 runs (1 atoms): 5 to 8 s each on 16 vCPUs (AMD EPYC).", "all-electron runs of the pair at each distance in PySCF: a search of its configurations in r²SCAN, and then LDA, PBE0, ωB97M-V, Hartree–Fock, MP2 and CCSD(T) (2 atoms): 231 s on 16 vCPUs (AMD EPYC).", "a search of the pair's configurations, in all-electron Hartree–Fock in PySCF (2 atoms): 19 s on 16 vCPUs (AMD EPYC).", "all-electron r²SCAN single points without spin in PySCF, of the pair and its atoms (2 atoms): 17 s on 16 vCPUs (AMD EPYC)."]}